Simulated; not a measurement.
{"formula": "C14H10ClNO6", "space_group": "P-1", "property": "orbital make-up of the electronic states", "method": {"name": "r²SCAN+rVV10, with Löwdin's projections of the states", "program": "our DFT code", "known_error": "In our tests on 61 crystals, our DFT code and VASP agreed within 0.05 eV on a centre and 1 point on a share nine times in ten, but another choice of orbitals often changes a share by 10 to 60% of itself, and typically moves a centre by 0.1 eV, or by 0.3 for an early metal's d and 0.7 for a metal's p."}, "notes": ["Our DFT code projects the states on free atoms' orbitals, made orthogonal by Löwdin's method, and our own script averages over energy, so counts and shares are approximate.", "A shell's centre is the mean energy of the middle 80% of its filled states, over all its element's atoms, and its marks are the means around their 10% and 90% points. Its count includes its share of the bonds, so a formally empty shell has one too.", "Energies are from the valence-band top, and states are counted down to −12 eV. A shell may have gaps between its marks, so its centre is a mean and needn't be a level. Weight in a distant band can pull a mark far out, and the centre too.", "The shares of the highest filled and the lowest empty state are means over any states that are degenerate with them. Those within 0.3 eV can differ, since a flatter band nearby can outweigh that state.", "The rest of the states lies in shells that aren't named, such as most elements' outer s, or in no orbital, as between the atoms.", "The remaining notes are on the crystal's structure and ground state.", "In a crystal of molecules, the gap in r²SCAN+rVV10 was typically 35 to 45% narrower than by G₀W₀ in our tests."], "caution": "Some of these results are doubtful; see the notes after them.", "values": {"filled_shells": {"C 2p": {"electrons_per_atom": 2.6, "centre_eV": -5.23, "lower_mark_eV": -10.0, "upper_mark_eV": -0.7}, "H 1s": {"electrons_per_atom": 0.6, "centre_eV": -6.75, "lower_mark_eV": -10.9, "upper_mark_eV": -3.6}, "O 2p": {"electrons_per_atom": 4.6, "centre_eV": -4.84, "lower_mark_eV": -9.4, "upper_mark_eV": -1.7}, "N 2p": {"electrons_per_atom": 3.8, "centre_eV": -6.85, "lower_mark_eV": -11.4, "upper_mark_eV": -1.6}, "Cl 3p": {"electrons_per_atom": 5.1, "centre_eV": -3.21, "lower_mark_eV": -6.5, "upper_mark_eV": -1.5}}, "shares_within_0.3_eV_of_the_valence_band_top_percent": {"C 2p": 68, "O 2p": 22, "Cl 3p": 5, "N 2p": 4, "the rest": 1}, "shares_within_0.3_eV_of_the_conduction_band_bottom_percent": {"C 2p": 73, "O 2p": 22, "the rest": 4}, "shares_of_the_highest_filled_state_percent": {"C 2p": 73, "O 2p": 21, "N 2p": 5, "the rest": 1}, "shares_of_the_lowest_empty_state_percent": {"C 2p": 73, "O 2p": 22, "the rest": 5}}, "structure": {"cell": {"a": 6.675, "b": 7.93, "c": 13.359, "alpha": 79.47, "beta": 88.56, "gamma": 66.54}, "sites": [["C", "2i", 0.0125, 0.0039, 0.1556], ["C", "2i", 0.0518, 0.7181, 0.6514], ["C", "2i", 0.0595, 0.5902, 0.7395], ["C", "2i", 0.0928, 0.874, 0.2456], ["C", "2i", 0.137, 0.0976, 0.1089], ["C", "2i", 0.214, 0.7854, 0.6285], ["C", "2i", 0.2461, 0.527, 0.8026], ["C", "2i", 0.3021, 0.8347, 0.2885], ["C", "2i", 0.3447, 0.0615, 0.1503], ["C", "2i", 0.3864, 0.6959, 0.3809], ["C", "2i", 0.3999, 0.7211, 0.6933], ["C", "2i", 0.4115, 0.5896, 0.7781], ["C", "2i", 0.4244, 0.9311, 0.2387], ["C", "2i", 0.4775, 0.6212, 0.0796], ["H", "2i", 0.0465, 0.7032, 0.3514], ["H", "2i", 0.0689, 0.4596, 0.244], ["H", "2i", 0.09, 0.7517, 0.9952], ["H", "2i", 0.1473, 0.9686, 0.8763], ["H", "2i", 0.1958, 0.8873, 0.5597], ["H", "2i", 0.2374, 0.3275, 0.9351], ["H", "2i", 0.3724, 0.4361, 0.5217], ["H", "2i", 0.4144, 0.1007, 0.7291], ["H", "2i", 0.4388, 0.1362, 0.1121], ["H", "2i", 0.4709, 0.2304, 0.3236], ["O", "2i", 0.0344, 0.211, 0.7113], ["O", "2i", 0.0622, 0.2277, 0.0225], ["O", "2i", 0.2803, 0.6064, 0.4243], ["O", "2i", 0.3577, 0.7215, 0.0059], ["O", "2i", 0.4196, 0.3317, 0.583], ["O", "2i", 0.4177, 0.5031, 0.1498], ["N", "2i", 0.3196, 0.3976, 0.8929], ["Cl", "2i", 0.1657, 0.2086, 0.4375]], "relaxed_in": "r²SCAN+rVV10", "starting_structure": "a measured one from the Crystallography Open Database"}, "ground_state": {"method": "r²SCAN+rVV10", "program": "our DFT code", "energy_above_hull_meV_per_atom": 209, "magnetic_order": "none"}, "notes_on_the_results": {"notes": ["What a shell has below the lowest energy that is counted, as in the 2s bands of N, O and F, is left out, so its count can be short. That limit may run through a band here, so the marks and centres of H 1s and N 2p may depend on it."]}, "run_times": {"this_property": ["Our DFT code, r²SCAN+rVV10 single point with density of states (64 atoms, 48 k-points, 360-point k-mesh for the density of states): 4.8 min on 16 vCPUs (Intel Xeon)."]}}